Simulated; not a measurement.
{"material": "amorphous SiO₂/largely crystalline HfO₂ with an oxide layer of 50% Ce and 50% Cs, at 3.6×10¹⁴ cations/cm²", "family": "thinner and thicker dipole layers between amorphous silica and largely crystalline hafnia", "design": {"dopant": "Ce", "codopant": "Cs", "share": 50, "cations": 4}, "added_cations_1e14_per_cm2": {"Ce": 1.81, "Cs": 1.81}, "method": "Learned potentials made this structure. NEP89 quenched the two films, and PET-MAD relaxed them, and then, with every mass set to 25 u, melted the middle of the stack at 5000 K, held it at 3200 K for 4.5 ps, cooled it to 1400 K in 9 ps and then to 100 K, and relaxed it. r²SCAN at 500 eV (PAW, Γ point, dipole correction) then relaxed it for up to 12 steps, towards 0.12 eV/Å. Atoms tagged 0 stayed where the potentials put them, and those tagged 2 moved as one body. The undoped stacks' and crystalline oxides' values were calculated beforehand in the DFT code, with the same PAW files. A threshold shift is the vacuum step of a blank, which is the same stack with a layer of HfO₂, less this stack's. The blank's layer has as many cations as this one. What HSE06 adds to the blank is taken from a blank with eight. No cell was tested for whether bonds still join the silica to the hafnia.", "check_against_measurements": "At this dose the method failed its check. With La, Al and Y, mean shifts from the blank were 0.165 V off, where predicting no shift gives 0.166, though the three came out in the measured order. From the stack with no layer, which wasn't the check's zero, they were 0.05 V off. The measured values were interpolated or scaled from other doses, and the other elements and quantities are unchecked at this one. No measured shift was compared for Ce. No measured shift was compared for Cs.", "limits": "There is no silicon channel, gate metal or fixed charge, and the layer was put at the interface by hand. The potentials have no explicit long-range electrostatics. PET-MAD's energies favour large dipoles more than r²SCAN's do, so it probably exaggerates differences between layers. The slab's free faces can set its gap. The melt's height is fixed by an assumed volume for each oxide, which the added thickness mostly repeats.", "note": "This is one small glass. Its step scatters from glass to glass by 0.6 to 1.2 V, depending on the layer, so only the mean of many is a prediction. A state's shares are as the DFT code divides it among the atoms, and another division would give other shares.", "zero_of_the_shifts": "The blank only adds HfO₂ to HfO₂, which should shift nothing, yet its vacuum step lies 0.21 ± 0.05 V from that of the stack with no layer, for an unknown cause. So the zero of these shifts is unsure by about that much, and those from the blank were mostly more negative than the measured ones.", "threshold_shift_of_all_cells_V": {"mean": -0.886, "standard_error": 0.075, "cells": 119, "mean_from_the_stack_with_no_layer": -0.658}, "r2SCAN": {"vacuum_step_hafnia_less_silica_eV": -0.153, "slab_gap_eV": 2.179, "highest_filled_state_shares": {"O": 0.95, "Si": 0.0, "Hf": 0.04, "Ce": 0.0, "Cs": 0.0}, "lowest_empty_state_shares": {"O": 0.03, "Si": 0.0, "Hf": 0.0, "Ce": 0.96, "Cs": 0.0}, "threshold_shift_V": -1.235, "largest_force_left_eV_per_angstrom": 0.037, "dopants": {"Ce": {"effective_coordination_number": 4.42, "oxygen_bond_angstrom": 2.179, "share_of_its_oxygens_on_Si": 0.25, "share_of_its_oxygens_on_Hf": 0.62}, "Cs": {"effective_coordination_number": 6.55, "oxygen_bond_angstrom": 3.135, "share_of_its_oxygens_on_Si": 0.44, "share_of_its_oxygens_on_Hf": 0.56}}, "Si_O_Si_bridges": 47, "oxygens_on_one_Si": 2, "O_O_bonds": 0}, "structure_from_the_learned_potentials": {"cell_angstrom": [10.5, 10.5, 28.0], "elements": "O O Si O Si O O O O O Si Si O O O O O O O Si O O Si O O O O O Si O O O O Si O Si O Si O O Si O O O Si O O O Si O Si Si Si Si Si O O O O O O O O O Si Si Si Si O Si O Si O O O Hf O O O O O O O Hf Hf O O O O O Hf Hf O O O O O O Hf Hf O O Hf O Hf O O Hf Hf O Hf Hf O O Hf O Hf O O Hf O O O O O O Hf O Hf O O Hf O O O Hf O Hf Hf O O Hf Hf O O O Ce Cs Ce O Cs O O", "tags": "111011001000011111000100110010101011101010011011010000000011000001111111212212121112222111212211112111111221122112221222212122221122111211222112111111111", "positions_angstrom": [[2.511, 3.625, 11.665], [10.168, 4.75, 9.436], [2.213, 0.582, 9.305], [2.556, 7.418, 8.543], [1.675, 2.232, 11.6], [8.041, 1.851, 12.667], [2.048, 0.667, 7.716], [3.734, 3.728, 5.782], [1.638, 9.612, 9.626], [0.396, 8.59, 7.498], [4.088, 7.032, 8.193], [5.14, 9.681, 6.664], [4.251, 5.845, 7.105], [2.625, 1.108, 12.314], [4.418, 9.575, 11.7], [8.784, 4.025, 11.596], [0.431, 7.467, 10.024], [2.315, 6.227, 11.537], [7.866, 5.01, 7.393], [4.957, 4.532, 6.467], [5.914, 10.472, 7.865], [8.365, 10.405, 8.905], [1.022, 4.642, 8.356], [4.654, 8.32, 7.403], [6.834, 1.344, 10.382], [6.431, 8.951, 10.071], [7.579, 8.41, 7.694], [7.849, 2.363, 8.133], [9.253, 2.509, 11.768], [9.134, 9.117, 5.622], [0.252, 2.383, 12.404], [1.551, 3.405, 7.444], [6.749, 4.172, 9.732], [1.189, 8.236, 8.846], [6.877, 10.035, 12.413], [0.895, 7.082, 11.571], [2.257, 8.065, 17.123], [7.139, 3.821, 8.213], [4.671, 5.006, 11.033], [9.204, 5.132, 5.25], [3.019, 4.951, 10.838], [6.347, 9.361, 5.588], [3.873, 10.435, 5.99], [2.354, 4.844, 9.334], [5.924, 8.916, 11.618], [7.524, 7.031, 5.507], [7.679, 6.148, 10.589], [1.402, 1.779, 10.067], [2.306, 0.413, 6.132], [3.709, 0.8, 9.95], [7.704, 5.474, 5.845], [7.001, 9.549, 8.688], [0.225, 5.644, 5.638], [2.143, 3.384, 5.902], [7.676, 8.526, 6.069], [5.615, 3.677, 7.684], [6.231, 4.824, 5.438], [2.024, 1.841, 5.399], [5.244, 6.637, 9.306], [9.354, 1.833, 10.316], [0.423, 7.21, 5.182], [0.58, 5.734, 7.232], [1.295, 9.807, 5.467], [1.266, 4.502, 5.073], [0.193, 8.676, 5.907], [6.079, 5.58, 10.251], [9.17, 5.334, 10.699], [8.123, 1.399, 9.394], [10.105, 6.093, 11.809], [6.756, 1.098, 11.982], [5.198, 1.536, 12.257], [3.998, 0.621, 11.558], [9.234, 6.906, 21.092], [0.486, 2.999, 19.036], [7.485, 9.658, 22.866], [5.737, 8.369, 22.486], [3.985, 0.286, 19.243], [2.239, 4.386, 20.902], [3.979, 8.249, 18.971], [3.989, 1.976, 22.924], [7.441, 8.273, 18.943], [3.986, 2.99, 19.047], [7.494, 5.522, 19.197], [9.241, 3.127, 22.49], [0.486, 0.542, 21.391], [5.743, 4.377, 20.905], [0.49, 1.976, 22.919], [7.261, 6.943, 15.378], [2.216, 0.269, 17.263], [0.715, 6.903, 15.395], [9.235, 8.37, 22.484], [9.232, 9.354, 18.746], [3.982, 9.66, 22.86], [7.486, 7.218, 22.912], [7.484, 3.0, 19.036], [2.256, 2.72, 17.178], [3.986, 5.507, 19.232], [7.474, 0.296, 19.247], [7.486, 5.787, 21.386], [7.488, 1.554, 17.667], [0.493, 0.297, 19.246], [5.715, 2.724, 17.181], [5.719, 9.377, 18.756], [5.703, 5.525, 17.296], [2.239, 9.377, 18.756], [3.984, 7.22, 22.912], [3.986, 4.415, 22.858], [2.236, 4.159, 18.767], [0.478, 1.554, 17.665], [0.482, 9.661, 22.856], [3.985, 5.789, 21.386], [7.502, 6.814, 17.452], [9.224, 5.506, 17.249], [7.491, 1.974, 22.927], [3.987, 0.542, 21.398], [0.488, 4.416, 22.853], [3.97, 6.755, 17.505], [5.74, 9.628, 20.907], [2.237, 6.908, 21.088], [5.741, 3.124, 22.492], [2.239, 1.656, 21.104], [9.233, 0.286, 17.302], [5.736, 6.902, 21.095], [0.516, 8.273, 18.96], [2.234, 9.632, 20.902], [9.239, 4.381, 20.902], [2.24, 3.128, 22.488], [5.74, 1.653, 21.11], [3.987, 1.546, 17.668], [9.234, 2.736, 17.177], [9.237, 1.656, 21.106], [7.488, 0.539, 21.399], [0.472, 5.518, 19.196], [2.259, 5.511, 17.301], [3.933, 9.312, 14.587], [2.236, 8.372, 22.481], [9.235, 7.991, 17.225], [5.737, 4.167, 18.764], [0.486, 5.791, 21.38], [7.491, 4.414, 22.86], [9.231, 9.631, 20.905], [9.233, 4.174, 18.754], [0.46, 6.809, 17.46], [0.487, 7.22, 22.908], [1.12, 8.166, 12.703], [5.744, 0.271, 17.27], [5.685, 8.085, 14.762], [9.186, 4.893, 14.47], [2.153, 8.191, 14.751], [5.936, 7.581, 12.468], [3.864, 3.96, 14.623], [5.68, 8.064, 17.11], [3.952, 6.811, 15.347]]}, "structure_after_r2SCAN": {"cell_angstrom": [10.5, 10.5, 28.0], "elements": "O O Si O Si O O O O O Si Si O O O O O O O Si O O Si O O O O O Si O O O O Si O Si O Si O O Si O O O Si O O O Si O Si Si Si Si Si O O O O O O O O O Si Si Si Si O Si O Si O O O Hf O O O O O O O Hf Hf O O O O O Hf Hf O O O O O O Hf Hf O O Hf O Hf O O Hf Hf O Hf Hf O O Hf O Hf O O Hf O O O O O O Hf O Hf O O Hf O O O Hf O Hf Hf O O Hf Hf O O O Ce Cs Ce O Cs O O", "tags": "111011001000011111000100110010101011101010011011010000000011000001111111212212121112222111212211112111111221122112221222212122221122111211222112111111111", "positions_angstrom": [[2.485, 3.619, 11.667], [10.159, 4.701, 9.412], [2.206, 0.578, 9.306], [2.556, 7.418, 8.543], [1.665, 2.22, 11.599], [8.036, 1.764, 12.651], [2.048, 0.667, 7.716], [3.734, 3.728, 5.782], [1.626, 9.61, 9.628], [0.396, 8.59, 7.498], [4.088, 7.032, 8.193], [5.14, 9.681, 6.664], [4.251, 5.845, 7.105], [2.618, 1.09, 12.302], [4.386, 9.529, 11.636], [8.748, 3.963, 11.554], [0.411, 7.436, 9.985], [2.298, 6.225, 11.528], [7.866, 5.01, 7.393], [4.957, 4.532, 6.467], [5.914, 10.472, 7.865], [8.368, 10.399, 8.885], [1.022, 4.642, 8.356], [4.654, 8.32, 7.403], [6.834, 1.306, 10.372], [6.408, 8.922, 10.024], [7.579, 8.41, 7.694], [7.849, 2.363, 8.133], [9.239, 2.457, 11.758], [9.134, 9.117, 5.622], [0.237, 2.357, 12.397], [1.551, 3.405, 7.444], [6.727, 4.19, 9.724], [1.189, 8.236, 8.846], [6.841, 9.933, 12.364], [0.86, 7.051, 11.533], [2.1, 7.917, 17.011], [7.139, 3.821, 8.213], [4.653, 4.988, 11.034], [9.204, 5.132, 5.25], [3.004, 4.942, 10.844], [6.347, 9.361, 5.588], [3.873, 10.435, 5.99], [2.347, 4.846, 9.334], [5.874, 8.837, 11.55], [7.524, 7.031, 5.507], [7.698, 6.132, 10.573], [1.396, 1.775, 10.063], [2.306, 0.413, 6.132], [3.702, 0.796, 9.942], [7.704, 5.474, 5.845], [7.001, 9.549, 8.688], [0.225, 5.644, 5.638], [2.143, 3.384, 5.902], [7.676, 8.526, 6.069], [5.615, 3.677, 7.684], [6.231, 4.824, 5.438], [2.024, 1.841, 5.399], [5.23, 6.628, 9.307], [9.358, 1.792, 10.305], [0.423, 7.21, 5.182], [0.58, 5.734, 7.232], [1.295, 9.807, 5.467], [1.266, 4.502, 5.073], [0.193, 8.676, 5.907], [6.069, 5.603, 10.285], [9.159, 5.281, 10.678], [8.121, 1.387, 9.384], [10.112, 6.018, 11.775], [6.753, 1.006, 11.964], [5.203, 1.462, 12.256], [3.984, 0.582, 11.549], [9.061, 6.74, 20.95], [0.317, 2.835, 18.902], [7.311, 9.492, 22.724], [5.564, 8.203, 22.344], [3.809, 0.126, 19.094], [2.065, 4.22, 20.761], [3.818, 8.091, 18.842], [3.815, 1.81, 22.783], [7.273, 8.11, 18.822], [3.819, 2.826, 18.909], [7.316, 5.353, 19.049], [9.067, 2.961, 22.349], [0.313, 0.376, 21.25], [5.569, 4.211, 20.764], [0.317, 1.81, 22.778], [7.097, 6.704, 15.252], [2.044, 0.115, 17.119], [0.545, 6.771, 15.279], [9.062, 8.204, 22.343], [9.06, 9.202, 18.61], [3.808, 9.494, 22.718], [7.312, 7.052, 22.771], [7.313, 2.834, 18.901], [2.086, 2.577, 17.044], [3.819, 5.343, 19.09], [7.306, 0.131, 19.103], [7.313, 5.62, 21.244], [7.321, 1.399, 17.533], [0.324, 0.136, 19.098], [5.548, 2.579, 17.033], [5.558, 9.222, 18.621], [5.52, 5.357, 17.157], [2.071, 9.231, 18.626], [3.81, 7.054, 22.77], [3.813, 4.249, 22.716], [2.064, 4.001, 18.628], [0.31, 1.405, 17.529], [0.308, 9.495, 22.715], [3.811, 5.623, 21.244], [7.34, 6.649, 17.338], [9.067, 5.358, 17.134], [7.317, 1.808, 22.785], [3.814, 0.376, 21.256], [0.315, 4.25, 22.712], [3.806, 6.598, 17.394], [5.567, 9.462, 20.766], [2.064, 6.742, 20.946], [5.567, 2.958, 22.351], [2.066, 1.49, 20.962], [9.064, 0.134, 17.162], [5.563, 6.736, 20.954], [0.347, 8.118, 18.824], [2.06, 9.466, 20.76], [9.065, 4.215, 20.761], [2.066, 2.962, 22.346], [5.566, 1.487, 20.969], [3.813, 1.394, 17.532], [9.067, 2.592, 17.042], [9.064, 1.49, 20.965], [7.314, 0.373, 21.257], [0.307, 5.351, 19.056], [2.096, 5.369, 17.176], [3.862, 9.153, 14.452], [2.062, 8.206, 22.34], [9.057, 7.843, 17.095], [5.566, 4.001, 18.628], [0.312, 5.625, 21.239], [7.318, 4.248, 22.719], [9.057, 9.465, 20.764], [9.066, 4.006, 18.624], [0.292, 6.658, 17.341], [0.313, 7.054, 22.766], [1.027, 8.167, 12.632], [5.582, 0.122, 17.137], [5.555, 7.901, 14.659], [9.147, 4.734, 14.427], [2.034, 8.05, 14.688], [5.858, 7.428, 12.262], [4.17, 3.855, 14.524], [5.534, 7.905, 16.986], [3.793, 6.664, 15.216]]}, "run_times": ["melt and quench of 2 cells with the learned potential PET-MAD, 64 runs (153 atoms): 3,071 to 5,132 s each on 4 vCPUs (AMD EPYC, Intel Xeon).", "r²SCAN relaxation, 125 runs (153 atoms): 310 to 4,930 s each on 16 vCPUs (AMD EPYC, Intel Xeon).", "HSE06 single point, 4 runs (153 atoms): 398 to 984 s each on 16 vCPUs (AMD EPYC, Intel Xeon).", "r²SCAN relaxation, with no result as it passed its time limit: 21,604 s on 16 vCPUs (AMD EPYC)."]}